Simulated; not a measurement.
{"property": "core-level binding energies and their shifts (XPS)", "surface": "bare C54-TiSi₂(001)", "species": "BMe3 (trimethylborane), adsorbed whole. 2 of its C are each bonded to 1 Ti of the surface; its B is bonded to 1 Si of the surface. Within the slab 2 Si–Si and 2 Si–Ti bonds opened and 1 Si–Ti and 1 Si–Si bonds formed.", "structure_from": "r²SCAN+rVV10 in our DFT code relaxed it, after a search with a learned potential. It's the lowest structure found in which the adsorbate stays whole, and its reactions, which may lead lower, weren't searched for. In that functional it lies at -1.05 eV from the clean slab and the free adsorbate.", "series": ["Core levels after adsorption of compounds of B on bare C54-TiSi₂(001), changing the ligands", "Core levels after adsorption of the compounds MMe3 on bare C54-TiSi₂(001), changing the central atom M", "Core levels after adsorption of BMe3 on bare silicides and aluminides, changing the compound"], "slab": "The slab was cut from the bulk crystal, with 4 atomic layers. The lowest 2 are held at the bulk's places. Here its cell has 32 Ti, 64 Si, B, 3 C and 9 H in all, on 1.57 nm², which makes 0.64 of the added species per nm². This four-layer slab takes a slight (2×1) distortion, which is calculated and not a measured one. The clean face is metastable, as a rearranged form of a slab of 96 atoms lies about 1.1 eV lower in r²SCAN+rVV10.", "definition": "A binding energy is the energy that takes one electron out of that atom's core shell, with the other electrons relaxed and the nuclei held, as in the main line of an X-ray photoelectron spectrum (XPS). It counts from the Fermi level. For a shift from a gas, the clean face's work function is added. A shift is this line less the other, so that a positive one is a higher binding energy. Its initial-state part is the change in the depth of the shell's Kohn–Sham level without a hole, and its final-state part is the rest, which is negative where the hole is better screened. Satellites, multiplets and vibrations are left out.", "method": "Plane-wave PAW DFT in VASP 6.6.1, in r²SCAN, RPBE and PBEsol, all on that one structure, with a cutoff of 450 eV, real-space projectors, Gaussian smearing of 0.15 eV, a Γ-centred 3×3 mesh, and the Coulomb kernel cut off across the vacuum. The PAW files are Ti_sv, Si_GW, B, C and H. Each energy is the difference of two self-consistent total energies, with and without the hole (ΔSCF). The hole is spherical and has no spin, and the rest of the core is frozen. The runs have no spin. The electron goes to the Fermi level. Our own classical correction, for a charge and its mirror image with the calculated dipole, takes out the repulsion of the hole's periodic images. Charges are Bader's, from critic2, and count the hole's own. They're only a rough guide to a shift, since a hole makes its atom's basin swell, and the border between two atoms of one element moves easily. So a species' gain of Bader electrons overstates what the hole draws from the slab, most of all where its atom is bonded to the surface. A bond here is a distance within about 0.4 Å of the sum of two covalent radii.", "scale": "The calculation gives only differences, so each functional is made to match one measured line of each element, which no shift depends on: B 1s at 199.98 eV in BCl3 gas (as given by Beach, 1985); C 1s at 290.84 eV in CH4 gas (as given by Wang and Chong, 2025); Ti 2p3/2 at 453.8 eV from the Fermi level in titanium (as given by the X-Ray Data Booklet); Si 2p3/2 at 107.1 eV in SiH4 gas (our estimate from the 107.3 eV that Ozaki et al., 2016 give for Si 2p, which we take for the doublet's centre).", "known_errors": "Our lab check was on faces of metals, clean and with atoms or small molecules. r²SCAN missed 19 measured shifts of the substrate's own top atoms by 0.07 eV on average, or 20% of their mean size (RPBE by 0.06 eV and PBEsol by 0.06 eV), and by 0.1 at most, and had the right sign in 15 of the 15 of 0.2 eV or more. It missed 34 binding energies by 0.20 eV on average, or 0.05% (RPBE by 0.26 eV and PBEsol by 0.27 eV), and by 0.7 at most. In a change of those from one species or surface to another it missed by 0.29 eV, or 23% of the changes' mean size. That met our own marks. It had no case like this one, with such a species on this sort of substrate, so these values' errors may be larger. The scale of Ti is set in a metallic crystal, and carries over to other materials less well. On such scales r²SCAN's binding energies of gases were off from measurements by -0.1 to +0.1 eV for Sn, -1.2 to -0.3 eV for Ti, -1.1 to -0.3 eV for Cr, +0.3 to +0.4 eV for Fe and +0.2 to +0.9 eV for Co (at most 0.3%), and no other element was tested. A distance between such a line and another element's has that error too, and shifts between like compounds should be surer. On the molecules by which we chose the PAW files, r²SCAN's shifts differed on average from those of all-electron PySCF, whose whole core relaxes, by 0.10 eV for B (3%; 5 molecules; 0.12 eV in the final-state part alone), 0.05 eV for C (1%; 10 molecules; 0.03 eV in the final-state part alone), 0.09 eV for Ti (3%; 3 molecules; 0.10 eV in the final-state part alone) and 0.18 eV for Si (7%; 6 molecules; 0.11 eV in the final-state part alone). In tests on Al, Cu or Ru, a line moved by 0.02 eV on average and 0.07 at most with the holes twice as far apart, at the same coverage (6 holes, in PBEsol); by 0.01 eV on average and 0.02 at most with a finer k-mesh (6 holes, in PBEsol); by 0.04 eV on average and 0.14 at most with a cutoff of 600 eV and exact projectors (6 holes, in r²SCAN). At the top of a tall species the holes' distance moved one by 0.11 eV. No thicker slab of a metal was tested. No shift of a surface species from a free molecule was checked against measurements, and such a one also has the error of the face's vacuum level. The lines are for this coverage, and include the field of the species in the other cells. In three PBEsol tests outside metals, a quarter of the coverage moved a line by 0.14 to 0.37 eV, or 14 to 27% of the species' change to the vacuum level. A line also depends on its structure: bonds 0.02 Å shorter moved one molecule's Hf 4f by 0.22 eV.", "substrate": {"about": "Its own lines are of a hole in a supercell of 108 atoms of the bulk crystal, at the slab's calculated lattice. The scales' crystals have lattices of their own, so even a pure metal's line can differ a little from the one that sets its scale.", "binding_energy_eV": {"Ti 2p3/2": {"r²SCAN": 453.35, "RPBE": 453.39, "PBEsol": 453.36}, "Si 2p3/2": {"r²SCAN": 98.97, "RPBE": 99.08, "PBEsol": 99.16}}, "clean_face's_work_function_eV": {"r²SCAN": 3.76, "RPBE": 3.66, "PBEsol": 3.84}, "work_function_with_the_species_in_r²SCAN_eV": 3.66}, "lines": [{"line": "B 1s", "atom": "B1", "which_is": "B in BMe3, bonded to 3 C, and to Si of the surface", "atoms_like_it_with_itself": 1, "bond_lengths_ang": {"C": [1.62, 1.63, 1.64], "surface Si": [2.15]}, "height_over_the_clean_face's_outermost_heavy_atom_ang": 1.9, "binding_energy_eV": {"r²SCAN": 188.45, "RPBE": 188.77, "PBEsol": 188.74}, "shifts": [{"from": "free BMe3's B bonded to 3 C", "eV": {"r²SCAN": -3.71, "RPBE": -3.74, "PBEsol": -3.57}, "initial-state_part_in_r²SCAN_eV": 0.03, "final-state_part_in_r²SCAN_eV": -3.74}], "in_r²SCAN": {"bader_charge_without_and_with_the_hole_e": [1.54, -0.34], "species'_gain_of_bader_electrons_with_the_hole": 1.08, "correction_for_the_hole's_images_already_included_eV": -0.01}}, {"line": "C 1s", "atom": "C2", "which_is": "C in BMe3, bonded to 3 H and B, and to Ti of the surface", "atoms_like_it_with_itself": 2, "bond_lengths_ang": {"H": [1.1, 1.1, 1.12], "B": [1.63], "surface Ti": [2.68]}, "height_over_the_clean_face's_outermost_heavy_atom_ang": 2.4, "binding_energy_eV": {"r²SCAN": 284.33, "RPBE": 284.3, "PBEsol": 284.32}, "shifts": [{"from": "free BMe3's C bonded to 3 H and B", "eV": {"r²SCAN": -1.79, "RPBE": -1.92, "PBEsol": -1.79}, "initial-state_part_in_r²SCAN_eV": 0.93, "final-state_part_in_r²SCAN_eV": -2.72}], "in_r²SCAN": {"bader_charge_without_and_with_the_hole_e": [-0.61, -1.36], "species'_gain_of_bader_electrons_with_the_hole": 0.55, "correction_for_the_hole's_images_already_included_eV": -0.02}}, {"line": "C 1s", "atom": "C3", "which_is": "C in BMe3, bonded to 3 H and B", "atoms_like_it_with_itself": 1, "bond_lengths_ang": {"H": [1.1, 1.1, 1.11], "B": [1.64]}, "height_over_the_clean_face's_outermost_heavy_atom_ang": 2.4, "binding_energy_eV": {"r²SCAN": 284.07, "RPBE": 284.06, "PBEsol": 284.08}, "shifts": [{"from": "free BMe3's C bonded to 3 H and B", "eV": {"r²SCAN": -2.05, "RPBE": -2.17, "PBEsol": -2.03}, "initial-state_part_in_r²SCAN_eV": 0.69, "final-state_part_in_r²SCAN_eV": -2.74}], "in_r²SCAN": {"bader_charge_without_and_with_the_hole_e": [-0.63, -1.34], "species'_gain_of_bader_electrons_with_the_hole": 0.54, "correction_for_the_hole's_images_already_included_eV": -0.02}}, {"line": "Ti 2p3/2", "atom": "Ti4", "which_is": "surface Ti bonded to 7 Si, and to C of the species", "atoms_like_it_with_itself": 1, "bond_lengths_ang": {"Si": "2.57 to 2.85", "species C": [2.68]}, "height_over_the_clean_face's_outermost_heavy_atom_ang": 0.0, "binding_energy_eV": {"r²SCAN": 453.96, "RPBE": 453.95, "PBEsol": 453.92}, "shifts": [{"from": "the substrate's own line", "eV": {"r²SCAN": 0.61, "RPBE": 0.56, "PBEsol": 0.56}, "initial-state_part_in_r²SCAN_eV": 1.01, "final-state_part_in_r²SCAN_eV": -0.4}], "in_r²SCAN": {"bader_charge_without_and_with_the_hole_e": [1.26, 0.86], "correction_for_the_hole's_images_already_included_eV": 0.0}}, {"line": "Si 2p3/2", "atom": "Si5", "which_is": "surface Si bonded to Si and 4 Ti, and to B of the species", "atoms_like_it_with_itself": 1, "bond_lengths_ang": {"Si": [2.37], "Ti": [2.52, 2.67, 2.7, 2.8], "species B": [2.15]}, "height_over_the_clean_face's_outermost_heavy_atom_ang": -0.2, "binding_energy_eV": {"r²SCAN": 98.81, "RPBE": 98.94, "PBEsol": 99.05}, "shifts": [{"from": "the substrate's own line", "eV": {"r²SCAN": -0.17, "RPBE": -0.14, "PBEsol": -0.11}, "initial-state_part_in_r²SCAN_eV": -0.12, "final-state_part_in_r²SCAN_eV": -0.05}], "in_r²SCAN": {"bader_charge_without_and_with_the_hole_e": [-0.52, -1.2], "correction_for_the_hole's_images_already_included_eV": 0.0}}, {"line": "Ti 2p3/2", "atom": "Ti6", "which_is": "surface Ti bonded to 8 Si, and to C of the species", "atoms_like_it_with_itself": 1, "bond_lengths_ang": {"Si": "2.58 to 2.83", "species C": [2.45]}, "height_over_the_clean_face's_outermost_heavy_atom_ang": 0.1, "binding_energy_eV": {"r²SCAN": 454.14, "RPBE": 454.11, "PBEsol": 454.08}, "shifts": [{"from": "the substrate's own line", "eV": {"r²SCAN": 0.78, "RPBE": 0.72, "PBEsol": 0.72}, "initial-state_part_in_r²SCAN_eV": 1.22, "final-state_part_in_r²SCAN_eV": -0.44}], "in_r²SCAN": {"bader_charge_without_and_with_the_hole_e": [1.32, 0.93], "correction_for_the_hole's_images_already_included_eV": 0.0}}], "agreement_of_the_functionals": {"shifts_whose_sign_they_agree_on": 6, "shifts_whose_sign_they_disagree_on": 0, "their_mean_span": "0.10 eV, or 7% of the shifts' mean size"}, "clean_face's_top_atoms'_binding_energies_in_r²SCAN_eV": ["Si bonded to 2 Si and 4 Ti, 0.1 Å deep: 99.04", "Ti bonded to 8 Si, 0.1 Å deep: 453.74", "Ti bonded to 10 Si, 2.2 Å deep: 453.35", "Ti bonded to 10 Si, 2.1 Å deep: 453.68", "Si bonded to 2 Si and 5 Ti, 2.2 Å deep: 99.11"], "structure": {"about": "In Å, with z along the outward normal. The atoms with lines are numbered, and the rest of the species and the slab's nearest atoms follow.", "cell_ang": [[12.547, 0.0, 0.0], [-1.763, 12.492, 0.0], [0.0, 0.0, 20.0]], "atoms": ["B1 0.00 0.00 0.00", "C2 -0.64 1.44 0.42", "C3 1.55 -0.19 0.51", "Ti4 -0.43 2.75 -1.91", "Si5 0.38 0.21 -2.11", "Ti6 -1.26 -2.04 -1.84", "H -0.80 1.54 1.50", "H -1.62 1.65 -0.03", "H 0.07 2.28 0.22", "H 1.56 -0.33 1.60", "H 2.03 -1.11 0.13", "H 2.20 0.68 0.32", "C -0.87 -1.29 0.46", "H -0.92 -1.32 1.56", "H -0.40 -2.27 0.23", "H -1.94 -1.32 0.17", "Si -0.06 1.42 -4.10", "Ti 2.99 -0.46 -1.99", "Ti 0.89 -1.26 -4.08", "Si -0.95 4.00 -4.09", "Si -3.12 -0.34 -2.35", "Si -0.88 -3.38 -4.06", "Si 1.31 4.70 -1.97", "Si -1.69 -0.82 -4.16", "Si 2.22 2.14 -2.06", "Si -3.98 -2.29 -1.33", "Si -2.88 -4.25 -1.97", "Si -1.31 5.35 -1.98", "Si 1.43 -2.76 -2.08", "Si -0.38 -4.74 -1.92", "Si -3.22 3.32 -2.04", "Si 2.63 0.88 -4.13", "Ti 1.76 3.45 -4.16", "Ti -2.72 1.88 -4.07", "Ti -3.62 -2.77 -4.02", "Si 3.95 -2.85 -2.01", "Si 4.75 1.47 -1.96"]}, "run_times": ["the ground state of a slab in VASP, in PBEsol and then RPBE and then r²SCAN (109 atoms): 2,892 s on 16 vCPUs (Intel Xeon).", "a core hole of a slab in VASP, in PBEsol and then RPBE and then r²SCAN, 6 runs (109 atoms): 2,058 to 4,134 s each on 16 vCPUs (AMD EPYC, Intel Xeon)."]}